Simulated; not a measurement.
{"formula": "SrTiO3", "space_group": "Pm-3m", "property": "point defect", "of": {"defect": "Hf on Sr's site"}, "method": {"name": "HSE06 supercell at one k-point, with the atoms relaxed from where r²SCAN left them after a search in PBEsol, and corrected for its size, with r²SCAN's changes of energy in a larger supercell of 130 atoms", "program": "VASP 6.6.1, with our DFT code for the band gap and the permittivities, and pydefect 0.10.1 for the correction", "known_error": "Twelve levels of V to Ni in five semiconductors, none an oxide or halide, lay 0.2 eV too near the valence band on average and up to 0.75; those tests had no larger supercell, no relaxation in the hybrid and no 4d or 5d guest. This method failed a later check on impurities of many sorts, though it would have passed without the cases in Ge. It missed 11 of 52 measured levels, and we allowed at most a fifth. With each missed one put at a band edge, it was off by 17% of the gap on average, and a guess of mid-gap by 24%. That leaves out 54 more, which it hadn't settled or hadn't been run for. Of the 33 in hosts other than Ge it missed 2, and was off by 9%, against that guess's 24%."}, "notes": ["Each charge's spin was chosen at a k-point that splits degenerate levels, and in PBEsol unless another came close there, so a higher one may be the true one. Only the nearest neighbours are listed, so longer bonds may be left out.", "A shallow level's depth isn't the hybrid's own, since the model takes its mass and permittivity from the study in r²SCAN. In such a compound of Ti, HSE06's gap may be too wide as well as too narrow, and the levels' depths err with it.", "Spin–orbit coupling is left out, though it is strong in the 5d shell of Hf, so any level or spin that involves that shell is less sure.", "The remaining notes are on the crystal's structure and ground state.", "The gap in r²SCAN is typically 20 to 30% too narrow, by our tests."], "caution": "Some of these results are doubtful; see the notes after them.", "structure": {"cell": {"a": 3.907}, "sites": [["Sr", "1a", 0, 0, 0], ["Ti", "1b", 0.5, 0.5, 0.5], ["O", "3c", 0, 0.5, 0.5]], "relaxed_in": "r²SCAN", "starting_structure": "a measured one from the Crystallography Open Database"}, "values": {"host_band_gap_eV": 3.34, "stable_charges": [2, 1, 0], "further_charges_may_be_stable": true, "transition_levels": [{"charges": "+2/+1", "above_valence_band_eV": 3.34, "below_conduction_band_eV": 0.0, "kind": "shallow donor"}, {"charges": "+1/0", "above_valence_band_eV": 3.34, "below_conduction_band_eV": 0.0, "kind": "shallow donor"}]}, "ground_state": {"method": "r²SCAN", "program": "our DFT code", "energy_above_hull_meV_per_atom": 0, "magnetic_order": "none"}, "notes_on_the_results": {"notes": ["The perfect crystal gains by a distortion that a defect or a carrier set off in another calculation, so it is probably unstable at 0 K, and these numbers are for the undistorted form.", "Charges from +2 to 0 were calculated, in a supercell of 60 atoms whose images lie 9.6 Å apart. There, at one mean-value k-point, away from Γ, VASP relaxed eleven defect structures with PBEsol, and then, with r²SCAN, the best at each charge that the defect held. A relaxation stops, often at its first step in the second functional, once it is predicted to gain under 4 meV more in the first or 8 meV in the second, and that gain is counted. One that runs out of steps may have up to 50 meV left. The size correction (after Kumagai and Oba) uses a static permittivity taken as over 200. In our DFT code's perturbation theory with r²SCAN a polar vibration is imaginary, at 87i cm⁻¹, so the crystal has no static permittivity of its own, and that vibration is taken as real and very soft.", "VASP then relaxed the perfect cell and two of the defect's structures in HSE06, on the same lattice. The perfect cell's atoms hardly moved. The valence-band top is the perfect cell's highest level, moved by r²SCAN's step from its k-point to the true top, and the gap of 3.3 eV is HSE06's by our DFT code.", "With r²SCAN, VASP also relaxed the states that are stable or nearly so in a larger supercell, of 130 atoms whose images lie 12.4 Å apart, and corrected them likewise. That changed their energies by −0.08 eV at +2. HSE06 wasn't run in that cell, and its energies at those charges are given the same changes.", "As the Fermi level rises through the gap, the defect's charge goes from +2 to +1, then 0. (+2/+1) is shallow: no deeper state of its electron was found, and a hydrogen-like model with a calculated band mass of 0.9 free-electron masses binds it by under 0.01 eV. (+1/0) is shallow: no deeper state of its electron was found, and a hydrogen-like model with a calculated band mass of 0.9 free-electron masses binds it by under 0.01 eV. No negative state was found to be stable in the gap.", "Counting from the valence-band top, the study from r²SCAN's energies, in the same gap, has (+2/+1) shallow, under 0.01 eV from the conduction-band bottom by a hydrogen-like model; (+1/0) shallow, under 0.01 eV from the conduction-band bottom by a hydrogen-like model.", "At a charge of +2, it has 6 O at 2.01 to 2.20 Å, where Sr had 12 O at 2.76 Å (of which 6 O are now 3.25 to 3.48 Å away), and lies 0.8 Å off the site.", "The defect's own relaxation in HSE06 gained 0.05 eV at +2 and 0.12 eV at +1.", "Where Hf has a partly filled d or f shell, its levels are less sure, since its starting structures and spins come from semilocal functionals, and a hybrid too can misplace such a shell. No run was made at a negative charge, since the search stops where PBEsol shows no level of the defect's own for more electrons, so such a state isn't ruled out.", "The functionals r²SCAN, HSE06 and DD-RSH-CAM agree that this defect can turn positive (a donor level), and that it is stable at a charge of +2, +1 and 0. A level counts here however deep it is, and needn't dope the crystal. Further charges may be stable in each. Of the levels that can be compared, (+2/+1) differs most: r²SCAN, HSE06 and DD-RSH-CAM put it 100%, 100% and 87% of the way up their gaps, and differ by 13% of the gap. In r²SCAN and HSE06 it is taken as shallow, with a hydrogen-like model's depth. Levels that aren't settled in DD-RSH-CAM are left out of this comparison, and the functionals may differ more on those. These results aren't independent: each hybrid starts from r²SCAN's structures and spins and tries no other charge, and r²SCAN takes HSE06's band edges.", "Across a series of dopants on Sr's site in this crystal, r²SCAN, HSE06 and DD-RSH-CAM mostly agree on the trend of the levels that all three give as values. Among 10 dopants, 25 pairs of those levels have the same charges and lie at least 5% of the gap apart in some functional, and all three put 23 of these pairs in the same order. That leaves out any level that one of them doesn't settle, on which they may agree less. On whether a dopant can turn positive, negative, both or neither anywhere in the gap, they agree for 6 of the 7 whose stable charges all three give."]}, "run_times": {"this_property": ["Our DFT code, r²SCAN single point (5 atoms, 128 k-points): 6 s on 4 vCPUs (Intel Xeon Platinum 8259CL).", "Our DFT code, HSE06 single point (5 atoms, 128 k-points): 5 s on 16 vCPUs (AMD EPYC).", "Our DFT code, r²SCAN single point with band energies (5 atoms, 500 k-points, bands at 4 k-points): 4 s on 4 vCPUs (AMD EPYC).", "Our DFT code, r²SCAN DFPT Γ-point phonons, permittivity and Born charges with their ground state (5 atoms, 256 k-points, further k-points of its own for the field's response): 16 s on 4 vCPUs (Intel Xeon 6975P-C).", "pydefect, finite-size charge corrections, 17 runs: 1 to 3 s each on 4 vCPUs (AMD EPYC), summing to 34 s.", "Its runs, timed or not, include those on the perfect crystal, and the semilocal search for the defect's structures."]}}